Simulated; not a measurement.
{"formula": "ScHf5Zr6", "space_group": "Cmmm", "property": "Bader charges", "method": {"name": "r²SCAN, with Bader's analysis of the density", "program": "our DFT code", "known_error": "In our tests on over 100 crystals, our DFT code's and VASP's mean charges of an element differed by 0.01 e in the median, and by about 0.3 e at most, in perchlorates, where our DFT code's match a calculation with all the electrons."}, "notes": ["Sites are numbered by element in the order of the structure's list, and are given only where an element's atoms differ by 0.05 e or more.", "A Bader charge is not an oxidation state: in a salt it's usually smaller, and in an alloy it also counts how the atoms share the space.", "Our own script averages the atoms' charges, and gives any maximum of the density on a bond between two like atoms of a non-metal or metalloid to those atoms.", "Electrons between the atoms, as in an electride, count as an atom's unless the density has a maximum there.", "The values leave out spin–orbit coupling."], "structure": {"cell": {"a": 4.506, "b": 13.579, "c": 9.026}, "sites": [["Sc", "2a", 0, 0, 0], ["Hf", "2d", 0, 0, 0.5], ["Hf", "4i", 0, 0.33, 0], ["Hf", "4j", 0, 0.3328, 0.5], ["Zr", "4l", 0, 0.5, 0.2535], ["Zr", "8n", 0, 0.1672, 0.2516]], "relaxed_in": "r²SCAN", "starting_structure": "a calculated one from the Alexandria database"}, "values": {"mean_charges_e": {"Sc": 1.19, "Hf": -0.45, "Zr": 0.18}, "charges_of_unlike_sites_e": {"Hf1": -0.4, "Hf2": -0.65, "Hf3": -0.27, "Zr1": 0.04, "Zr2": 0.24}, "mean_basin_volumes_Å3": {"Sc": 13.5, "Hf": 26.0, "Zr": 22.1}}, "ground_state": {"method": "r²SCAN", "program": "our DFT code", "energy_above_hull_meV_per_atom": 101, "magnetic_order": "none"}, "run_times": {"this_property": ["Our DFT code, r²SCAN single point with Bader charges (12 atoms, 324 k-points): 50 s on 16 vCPUs (Intel Xeon)."]}}